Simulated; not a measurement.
{"material": "Os(0001) on V-ended VB₂(0001) (aluminium diboride structure)", "family": "metal films on borides", "design": {"metal": "Os(0001)", "substrate": "VB2(0001):V"}, "interface": "Os(0001) on V-ended VB₂(0001) (aluminium diboride structure)", "metal_structure": "hcp", "model": "A clean film on a clean face, at 0 K. It is strained to a common cell with at least six of its atoms to a layer, and never to a smaller one or a multiple of that, even where the two lattices match, so it usually meets the face at many different sites. The work of adhesion is the work to part them, or twice the metal's surface energy if that is less. The contact angle follows from it by the Young–Dupré equation.", "method": "r²SCAN+rVV10 with PAW at 450 eV, in the DFT code. The learned potential PET-MAD searched for the face's reconstruction and the film's placing, and DFT relaxed the lowest that it found, with the ceramic's lower half held and the film's outer layers rigid. There is no dipole correction. The metal's surface energy is for the film's own strain, by r²SCAN+rVV10, with its own PAW datasets and a smooth cutoff centred on 540 eV. The crystal was strained in the plane as the film is, and its planes' spacing was relaxed. A slab of eight such planes, with one cell in the plane and so no room to reconstruct, was relaxed, and counted from that crystal. With no strain that method gives 3.64 J/m², against 3.64 at 450 eV in the DFT code. Each material's crystal, the ceramic's surface energy and an insulator's band edges were calculated once beforehand, and aren't among this design's timed runs. The crystals and edges are from the DFT code, and a surface energy whose method isn't given above is from the DFT code.", "check_against_measurements": {"summary": "The work of adhesion was compared with published wetting, mostly read at second hand (Samsonov 1973, Passerone 2006 and 2007, and others). Nearly all is of liquid drops, whose works were divided by 0.78, the median ratio of the liquids' measured tensions to the calculated surface energies. On 18 pairs, changes were 1.21 J/m² off, against 1.36 for predicting none. All 18 were calculated to wet fully, though 13 were measured at over 90°, perhaps on oxidised faces. Each value is then twice the metal's surface energy, whatever the substrate. With one disputed pair, Cu on TiB₂, the method is no better than predicting no change. The height is unchecked. Those pairs are all on TiB₂, ZrB₂ and HfB₂, so the other borides are unchecked, as are films of Sb, Bi and compounds.", "properties": {"work of adhesion": {"bar": "missed, with an error in a change of 1.21 J/m² where at most 0.45 was allowed, and 55% of signs right where 80% were needed", "least_change_taken_as_resolved": "1.3 J/m²"}}}, "caution": "Some of these results are doubtful; see the notes after them.", "work_of_adhesion_J_per_m2": 6.23, "work_to_part_J_per_m2": 6.23, "work_to_part_before_sides_relax_J_per_m2": 6.6, "work_to_part_by_PET_MAD_J_per_m2": 5.57, "given_back_as_sides_relax_J_per_m2": {"film": 0.19, "ceramic": 0.19}, "contact_angle_degrees": 36, "metal_surface_energy_J_per_m2": 3.45, "ceramic_surface_energy_mean_of_both_faces_J_per_m2": 3.79, "first_layer_above_highest_ceramic_atom_angstrom": 2.2, "first_layer_to_nearest_ceramic_atom": {"Os–B": {"least_angstrom": 3.64, "mean_angstrom": 3.72, "film_atoms": 9, "film_atoms_near_the_least": 9, "near_means_within_angstrom": 0.35}, "Os–V": {"least_angstrom": 2.39, "mean_angstrom": 2.51, "film_atoms": 9, "film_atoms_near_the_least": 9, "near_means_within_angstrom": 0.35}}, "in_the_top_angstrom_of_a_cell_of_the_bare_face": "1 V", "area_angstrom2": 54.0, "film_principal_strains": [-0.0363, -0.0363], "angle_as_laid_between_film_shortest_in_plane_bond_and_face_shortest_repeat_degrees": 19.1, "k_mesh": [4, 4, 1], "structure_relaxed_by_PET_MAD": {"cell_angstrom": [[-7.459, 2.584, 0.0], [1.492, -7.751, 0.0], [0.0, 0.0, 27.289]], "elements": ["B", "B", "B", "B", "B", "B", "B", "B", "B", "B", "B", "B", "B", "B", "V", "V", "V", "V", "V", "V", "V", "B", "B", "B", "B", "B", "B", "B", "B", "B", "B", "B", "B", "B", "B", "V", "V", "V", "V", "V", "V", "V", "B", "B", "B", "B", "B", "B", "B", "B", "B", "B", "B", "B", "B", "B", "V", "V", "V", "V", "V", "V", "V", "Os", "Os", "Os", "Os", "Os", "Os", "Os", "Os", "Os", "Os", "Os", "Os", "Os", "Os", "Os", "Os", "Os", "Os", "Os", "Os", "Os", "Os", "Os", "Os", "Os", "Os", "Os", "Os", "Os", "Os", "Os", "Os", "Os", "Os", "Os", "Os"], "positions_angstrom": [[-2.983, -3.444, 5.5], [-4.475, -0.861, 5.5], [-5.967, 1.723, 5.5], [0.0, -3.444, 5.5], [-1.492, -0.861, 5.5], [-1.492, -6.028, 5.5], [-5.967, -3.444, 5.5], [-1.492, -4.306, 5.5], [-2.983, -1.722, 5.5], [-4.475, 0.862, 5.5], [-5.967, -1.722, 5.5], [0.0, -1.722, 5.5], [0.0, -6.889, 5.5], [-4.475, -4.306, 5.5], [-2.984, -5.167, 7.028], [-4.475, -2.584, 7.028], [-5.967, 0.0, 7.028], [-0.0, -5.167, 7.028], [-1.492, -2.584, 7.028], [-2.984, 0.0, 7.028], [1.492, -7.751, 7.028], [-2.983, -3.445, 8.507], [-4.475, -0.861, 8.507], [-5.967, 1.722, 8.507], [-0.0, -3.445, 8.507], [-1.492, -0.861, 8.507], [-1.492, -6.029, 8.507], [-5.967, -3.445, 8.507], [-1.492, -4.306, 8.507], [-2.983, -1.722, 8.507], [-4.475, 0.861, 8.507], [-5.967, -1.722, 8.507], [-0.0, -1.722, 8.507], [-0.0, -6.89, 8.507], [-4.475, -4.306, 8.507], [-2.976, -5.168, 10.004], [-4.473, -2.586, 10.002], [-5.971, 0.001, 10.002], [-0.001, -5.16, 10.004], [-1.496, -2.588, 10.004], [-2.981, 0.004, 10.001], [0.0, 0.001, 10.004], [-2.987, -3.462, 11.562], [-4.475, -0.858, 11.547], [-5.972, 1.715, 11.518], [-0.014, -3.429, 11.566], [-1.498, -0.85, 11.52], [-1.471, -6.02, 11.563], [-5.954, -3.442, 11.516], [-1.49, -4.304, 11.595], [-2.997, -1.724, 11.513], [-4.464, 0.855, 11.511], [-5.963, -1.705, 11.515], [-0.017, -1.718, 11.557], [0.011, -6.874, 11.554], [-4.467, -4.32, 11.555], [-2.995, -5.297, 12.986], [-4.5, -2.6, 12.973], [-5.966, 0.041, 12.972], [0.129, -5.117, 12.986], [-1.6, -2.502, 12.985], [-2.959, -0.01, 12.97], [0.001, 0.008, 12.977], [-7.464, -5.459, 15.166], [-8.396, -0.292, 15.301], [-4.951, -6.266, 15.164], [-8.036, -2.875, 15.295], [-5.964, -1.159, 15.203], [-9.994, -4.555, 15.191], [-5.516, -3.686, 15.161], [-10.921, 0.638, 15.198], [-10.452, -1.898, 15.289], [-9.438, 0.888, 17.413], [-8.961, -1.689, 17.453], [-6.938, 0.04, 17.429], [-8.474, -4.304, 17.426], [-6.491, -2.566, 17.416], [-11.944, 1.755, 17.398], [-5.976, -5.135, 17.42], [-11.47, -0.804, 17.428], [-10.954, -3.391, 17.413], [-7.469, -5.422, 19.634], [-8.463, -0.254, 19.634], [-4.982, -6.283, 19.634], [-7.966, -2.838, 19.634], [-5.977, -1.116, 19.634], [-9.955, -4.56, 19.634], [-5.48, -3.699, 19.634], [-10.949, 0.607, 19.634], [-10.452, -1.977, 19.634], [-9.458, 0.894, 21.79], [-8.96, -1.69, 21.79], [-6.971, 0.033, 21.79], [-8.463, -4.274, 21.79], [-6.474, -2.551, 21.79], [-11.944, 1.755, 21.79], [-5.977, -5.135, 21.79], [-11.446, -0.828, 21.79], [-10.949, -3.412, 21.79]]}, "structure_relaxed_by_DFT": {"cell_angstrom": [[-7.459, 2.584, 0.0], [1.492, -7.751, 0.0], [0.0, 0.0, 27.289]], "elements": ["B", "B", "B", "B", "B", "B", "B", "B", "B", "B", "B", "B", "B", "B", "V", "V", "V", "V", "V", "V", "V", "B", "B", "B", "B", "B", "B", "B", "B", "B", "B", "B", "B", "B", "B", "V", "V", "V", "V", "V", "V", "V", "B", "B", "B", "B", "B", "B", "B", "B", "B", "B", "B", "B", "B", "B", "V", "V", "V", "V", "V", "V", "V", "Os", "Os", "Os", "Os", "Os", "Os", "Os", "Os", "Os", "Os", "Os", "Os", "Os", "Os", "Os", "Os", "Os", "Os", "Os", "Os", "Os", "Os", "Os", "Os", "Os", "Os", "Os", "Os", "Os", "Os", "Os", "Os", "Os", "Os", "Os", "Os"], "positions_angstrom": [[-2.983, -3.444, 5.5], [-4.475, -0.861, 5.5], [-5.967, 1.723, 5.5], [0.0, -3.444, 5.5], [-1.492, -0.861, 5.5], [-1.492, -6.028, 5.5], [-5.967, -3.444, 5.5], [-1.492, -4.306, 5.5], [-2.983, -1.722, 5.5], [-4.475, 0.862, 5.5], [-5.967, -1.722, 5.5], [0.0, -1.722, 5.5], [0.0, -6.889, 5.5], [-4.475, -4.306, 5.5], [-2.984, -5.167, 7.028], [-4.475, -2.584, 7.028], [-5.967, 0.0, 7.028], [-0.0, -5.167, 7.028], [-1.492, -2.584, 7.028], [-2.984, 0.0, 7.028], [1.492, -7.751, 7.028], [-2.983, -3.445, 8.507], [-4.475, -0.861, 8.507], [-5.967, 1.722, 8.507], [0.0, -3.445, 8.507], [-1.492, -0.861, 8.507], [-1.492, -6.029, 8.507], [-5.967, -3.445, 8.507], [-1.492, -4.306, 8.507], [-2.983, -1.722, 8.507], [-4.475, 0.861, 8.507], [-5.967, -1.722, 8.507], [0.0, -1.722, 8.507], [0.0, -6.89, 8.507], [-4.475, -4.306, 8.507], [-2.975, -5.17, 10.009], [-4.472, -2.588, 10.005], [-5.973, 0.0, 10.005], [-0.002, -5.159, 10.009], [-1.498, -2.589, 10.009], [-2.982, 0.005, 10.006], [-0.0, 0.0, 10.009], [-2.987, -3.458, 11.559], [-4.476, -0.861, 11.538], [-5.972, 1.718, 11.509], [-0.011, -3.435, 11.563], [-1.495, -0.854, 11.511], [-1.478, -6.024, 11.561], [-5.959, -3.445, 11.509], [-1.492, -4.306, 11.592], [-2.995, -1.725, 11.508], [-4.467, 0.854, 11.507], [-5.964, -1.711, 11.51], [-0.012, -1.721, 11.544], [0.006, -6.881, 11.543], [-4.47, -4.316, 11.543], [-3.015, -5.272, 12.968], [-4.508, -2.591, 12.963], [-5.955, 0.04, 12.961], [0.11, -5.145, 12.97], [-1.571, -2.503, 12.971], [-2.963, -0.027, 12.96], [-0.001, 0.003, 12.955], [-7.47, -5.454, 15.11], [-8.424, -0.29, 15.251], [-4.957, -6.275, 15.112], [-8.017, -2.857, 15.247], [-5.964, -1.154, 15.154], [-9.989, -4.56, 15.151], [-5.506, -3.69, 15.116], [-10.928, 0.632, 15.154], [-10.442, -1.928, 15.239], [-9.448, 0.896, 17.387], [-8.962, -1.694, 17.415], [-6.96, 0.034, 17.393], [-8.464, -4.29, 17.392], [-6.475, -2.567, 17.389], [-11.945, 1.751, 17.351], [-5.976, -5.139, 17.396], [-11.458, -0.826, 17.392], [-10.959, -3.409, 17.386], [-7.469, -5.426, 19.558], [-8.463, -0.258, 19.558], [-4.983, -6.287, 19.558], [-7.966, -2.842, 19.558], [-5.977, -1.12, 19.558], [-9.955, -4.564, 19.558], [-5.48, -3.703, 19.558], [-10.95, 0.603, 19.558], [-10.452, -1.981, 19.558], [-9.458, 0.89, 21.714], [-8.961, -1.694, 21.714], [-6.972, 0.029, 21.714], [-8.463, -4.278, 21.714], [-6.474, -2.555, 21.714], [-11.944, 1.751, 21.714], [-5.977, -5.139, 21.714], [-11.447, -0.832, 21.714], [-10.95, -3.416, 21.714]]}, "notes_on_the_results": {"warnings": ["To fit the cell, the film's area is reduced by over 5%. The metal's surface energy is that strained film's. The comparison with measurements used unstrained ones, so it doesn't test this one.", "The work to part, the contact angle and any cap on the work of adhesion are the strained film's too. A thick film or a drop would shed the strain, and its values would need a less strained cell."]}, "run_times": ["search of a film's placings with PET-MAD (99 atoms): 56 s on 16 vCPUs (AMD EPYC).", "r²SCAN+rVV10 relaxation of a slab, 5 runs (36 to 99 atoms): 22 to 195 s each on 16 vCPUs (AMD EPYC, Intel Xeon).", "r²SCAN+rVV10 relaxation of a metal's crystal and slab, 2 runs (2 atoms): 18 to 34 s each on 16 vCPUs (AMD EPYC, Intel Xeon)."]}